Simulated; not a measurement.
{"material": "W on H-terminated diamond(001)", "family": "contacts to diamond", "design": {"semiconductor": "diamond", "face": "(001)", "contact": "W", "termination": "H"}, "name": "W on H-terminated diamond(001)", "semiconductor": "diamond", "semiconductor_face": "(001)", "contact": "W", "contact_structure": "bcc", "contact_space_group": "Im-3m", "spin": "none, so any magnetic order is left out", "terminating_element": "H", "segregated_element": null, "method": "Periodic cells of alternating semiconductor and contact, each with two interfaces and its own orientation of the contact, which takes the strain. The learned potential PET-MAD chose each cell's endings and arrangement. Our DFT code then relaxed all but the semiconductor's middle in r²SCAN (PAW, 480 eV). The shape in which cell 2 was searched couldn't hold the diamond's dimers in straight rows, so after its relaxation it was doubled, its dimers were aligned, and the potential and then r²SCAN relaxed it again, on the same k-points. A barrier joins r²SCAN's Fermi level to the bulk's HSE06 band edges through the electrostatic potential in that middle, with spin–orbit coupling in the valence edge. It and the interface energy are means of the cell's two interfaces. The interface energy is against the bulk semiconductor and the strained contact, whose strain energy is the learned potential's, at the chemical potentials given, which are in the middle of any range that is left free, and against the pure element for any added atoms. That with no reservoir has each cell at the potentials that favour it least, of those that the two crystals allow. A relaxation has settled once its forces are under 0.12 eV/Å and the next step promises under 0.03 eV, or once they are under 0.35 eV/Å and two steps have gained under 0.03 eV.", "check_against_measurements": {"summary": "This method failed its comparison with measurements on such contacts. Against published hole barriers of 38 contacts on bare or terminated diamond, it was 0.62 eV off (root mean square), and 0.31 eV too high on average. The difference between two contacts or terminations was 0.66 eV off, which ties with the 0.67 eV of predicting none. Compounds and interface energies are unchecked. That comparison came before terminated faces were made to keep their order, and a rerun of most of those cases was no better. The calculated gap is 5.30 eV, against a measured 5.47 (as quoted by Baumann and Nemanich, Journal of Applied Physics 83, 2072, 1998). So these values are this method's, and aren't known to be a real contact's.", "properties": {}}, "notes": ["every interface is clean and at 0 K; the search lets the outer 3 to 4 Å of each crystal mix, which for a reactive metal can take up most or all of the contact, as that may be only 11 Å thick", "the search is short and can miss the lowest arrangement, and the barriers have no image lowering or band bending", "the k-mesh is shifted to leave out the zone's centre, so states at a band's very edge aren't sampled; a negative barrier means that the Fermi level lies in the band, and its size is rough", "VASP supplied the band edges' small steps from the k-mesh to the true extrema, and the spin–orbit shift", "each face has one terminating atom for each of its outer atoms, and the search favoured arrangements that keep that layer on it under the contact"], "caution": "Some of these results are doubtful; see the notes after them.", "electron_barrier_eV": 4.52, "hole_barrier_eV": 0.78, "hse06_band_gap_eV": 5.3, "interface_energy_J_per_m2": 4.01, "interface_energy_with_no_reservoir_J_per_m2": 4.01, "values_are": "means over the cells", "cells_without_a_result": 0, "barrier_standard_error_eV": 0.44, "barrier_standard_error_is": "from these cells' scatter", "chemical_potentials_against_the_elements_eV": {"C": 0.0, "W": 0.0}, "cells": [{"contact_face": "(100)", "contact_strains_percent": [0.5, 0.5], "area_angstrom2": 50.7, "formula": "C184H16W40", "electron_barrier_eV": 4.08, "hole_barrier_eV": 1.22, "interface_energy_J_per_m2": 4.42, "k_mesh": [4, 4, 1], "largest_force_eV_per_angstrom": 0.318, "relaxation_settled": true, "thickest_mixed_layer_angstrom": 0.0, "contact_atoms": 40, "contact_atoms_over_3.6_angstrom_from_the_semiconductors": 40, "structure_from_the_learned_potential": {"lattice_angstrom": [[5.035, 5.035, 0.0], [-5.035, 5.035, 0.0], [-1.208, 1.264, 37.299]], "species": ["W", "W", "W", "W", "W", "W", "W", "W", "W", "W", "W", "W", "W", "W", "W", "H", "H", "H", "H", "H", "H", "H", "H", "C", "C", "C", "C", "C", "C", "C", "C", "C", "C", "C", "C", "C", "C", "C", "C", "C", "C", "C", "C", "C", "C", "C", "C", "C", "C", "C", "C", "C", "C", "C", "C", "C", "C", "C", "C", "C", "C", "C", "C", "C", "C", "C", "C", "C", "C", "C", "C", "C", "C", "C", "C", "C", "C", "C", "C", "C", "C", "C", "C", "C", "C", "C", "C", "C", "C", "C", "C", "C", "C", "C", "C", "C", "C", "C", "C", "C", "C", "C", "C", "C", "C", "C", "C", "C", "C", "C", "C", "C", "C", "C", "C", "C", "C", "C", "C", "C", "C", "C", "C", "C", "C", "C", "C", "C", "C", "C", "C", "C", "C", "C", "C", "C", "C", "C", "C", "C", "C", "C", "C", "C", "C", "C", "C", "C", "C", "C", "C", "C", "C", "C", "C", "C", "C", "C", "C", "C", "C", "C", "C", "C", "C", "C", "C", "C", "C", "C", "C", "C", "C", "C", "C", "C", "C", "C", "C", "C", "C", "C", "C", "C", "C", "C", "C", "C", "C", "C", "C", "C", "C", "C", "C", "C", "C", "C", "C", "C", "C", "C", "C", "C", "C", "C", "C", "H", "H", "H", "H", "H", "H", "H", "H", "W", "W", "W", "W", "W", "W", "W", "W", "W", "W", "W", "W", "W", "W", "W", "W", "W", "W", "W", "W", "W", "W", "W", "W", "W"], "cartesian_positions_angstrom": [[-1.281, 2.51, -16.331], [-0.274, 5.533, -16.332], [0.733, 8.553, -16.33], [1.741, 1.502, -16.33], [2.748, 4.524, -16.332], [1.736, 6.541, -14.663], [-2.283, 4.529, -14.662], [4.757, 5.528, -14.663], [0.739, 3.517, -14.664], [-1.28, 7.546, -14.653], [-1.28, 2.519, -13.323], [0.719, 8.576, -13.298], [1.747, 1.497, -13.299], [-0.246, 5.544, -13.288], [2.719, 4.522, -13.288], [0.004, 8.83, -10.727], [-2.498, 6.273, -10.73], [0.008, 1.241, -10.712], [2.528, 3.777, -10.726], [0.009, 6.29, -10.725], [-2.507, 3.788, -10.715], [0.007, 3.776, -10.71], [2.529, 6.281, -10.709], [0.011, 9.268, -9.712], [0.011, 0.808, -9.704], [-2.51, 5.84, -9.712], [0.007, 4.224, -9.708], [0.006, 5.838, -9.714], [2.526, 4.231, -9.716], [-2.506, 4.228, -9.709], [2.526, 5.844, -9.702], [-1.25, 6.2, -8.908], [3.786, 3.87, -8.908], [1.262, 6.2, -8.903], [-3.765, 6.197, -8.907], [-3.766, 3.874, -8.905], [1.268, 3.865, -8.903], [3.787, 6.199, -8.902], [-1.252, 3.865, -8.899], [1.266, 7.554, -8.096], [1.269, 2.51, -8.093], [-1.25, 7.552, -8.096], [-1.251, 2.512, -8.09], [-1.254, 5.034, -7.914], [3.782, 5.036, -7.913], [-3.774, 5.037, -7.914], [1.264, 5.034, -7.915], [0.009, 7.552, -7.168], [2.525, 7.557, -7.166], [0.009, 2.519, -7.166], [2.528, 2.519, -7.167], [0.006, 5.035, -7.064], [0.006, 0.001, -7.063], [2.522, 5.039, -7.062], [-2.517, 5.038, -7.064], [2.523, 6.313, -6.225], [0.002, 6.308, -6.226], [0.004, 8.798, -6.228], [0.007, 1.274, -6.225], [2.524, 3.763, -6.227], [0.006, 3.763, -6.224], [-2.514, 3.765, -6.225], [-2.515, 6.312, -6.225], [1.262, 6.31, -5.341], [-1.253, 8.806, -5.338], [-1.257, 6.309, -5.336], [1.262, 8.8, -5.337], [1.266, 3.766, -5.338], [-1.254, 3.764, -5.338], [-1.252, 1.276, -5.34], [1.264, 1.277, -5.334], [3.777, 5.041, -4.454], [-1.259, 5.035, -4.453], [1.259, 5.04, -4.455], [-3.778, 5.039, -4.453], [1.259, 7.553, -4.445], [-1.259, 7.558, -4.447], [1.26, 2.523, -4.443], [-1.26, 2.519, -4.444], [0.0, 0.0, -3.561], [0.0, 2.518, -3.561], [-2.518, 2.518, -3.561], [-2.518, 5.036, -3.561], [2.518, 2.518, -3.561], [2.518, 5.036, -3.561], [0.0, 5.036, -3.561], [0.0, 7.553, -3.561], [0.0, 1.259, -2.67], [0.0, 3.777, -2.67], [-2.518, 3.777, -2.67], [-2.518, 6.294, -2.67], [2.518, 3.777, -2.67], [2.518, 6.294, -2.67], [0.0, 6.294, -2.67], [0.0, 8.812, -2.67], [-3.777, 3.777, -1.78], [1.259, 1.259, -1.78], [-1.259, 1.259, -1.78], [-1.259, 3.777, -1.78], [-1.259, 6.294, -1.78], [3.777, 3.777, -1.78], [1.259, 3.777, -1.78], [1.259, 6.294, -1.78], [-3.777, 5.036, -0.89], [1.259, 2.518, -0.89], [-1.259, 2.518, -0.89], [-1.259, 5.036, -0.89], [-1.259, 7.553, -0.89], [3.777, 5.036, -0.89], [1.259, 5.036, -0.89], [1.259, 7.553, -0.89], [-2.518, 2.518, 0.0], [-2.518, 5.036, 0.0], [0.0, 0.0, 0.0], [0.0, 2.518, 0.0], [0.0, 5.036, 0.0], [0.0, 7.553, 0.0], [2.518, 2.518, 0.0], [2.518, 5.036, 0.0], [-2.518, 3.777, 0.89], [-2.518, 6.294, 0.89], [0.0, 1.259, 0.89], [0.0, 3.777, 0.89], [0.0, 6.294, 0.89], [0.0, 8.812, 0.89], [2.518, 3.777, 0.89], [2.518, 6.294, 0.89], [-1.259, 1.259, 1.78], [-1.259, 3.777, 1.78], [-3.777, 3.777, 1.78], [1.259, 1.259, 1.78], [1.259, 3.777, 1.78], [1.259, 6.294, 1.78], [-1.259, 6.294, 1.78], [3.777, 3.777, 1.78], [-1.259, 2.518, 2.67], [-1.259, 5.036, 2.67], [-3.777, 5.036, 2.67], [1.259, 2.518, 2.67], [1.259, 5.036, 2.67], [1.259, 7.553, 2.67], [-1.259, 7.553, 2.67], [3.777, 5.036, 2.67], [0.0, 0.0, 3.561], [0.0, 2.518, 3.561], [-2.518, 2.518, 3.561], [-2.518, 5.036, 3.561], [2.518, 2.518, 3.561], [2.518, 5.036, 3.561], [0.0, 5.036, 3.561], [0.0, 7.553, 3.561], [-2.516, 6.294, 4.442], [2.516, 3.777, 4.444], [-2.518, 3.777, 4.442], [2.519, 6.293, 4.441], [0.001, 6.296, 4.456], [0.001, 8.81, 4.457], [-0.001, 3.776, 4.455], [0.002, 1.258, 4.454], [-1.274, 6.296, 5.335], [3.761, 3.774, 5.338], [-3.761, 3.776, 5.339], [-1.275, 3.778, 5.338], [1.273, 3.774, 5.338], [1.276, 6.293, 5.337], [-3.759, 6.293, 5.336], [3.763, 6.295, 5.335], [1.269, 7.551, 6.226], [-1.272, 7.552, 6.226], [1.269, 5.033, 6.225], [-3.759, 5.035, 6.223], [1.274, 2.516, 6.225], [-1.274, 5.039, 6.226], [3.764, 5.036, 6.224], [-1.27, 2.517, 6.226], [-0.002, 7.556, 7.064], [0.002, 2.524, 7.063], [-0.001, 5.035, 7.065], [0.003, 0.001, 7.06], [2.514, 5.037, 7.164], [-2.518, 2.52, 7.166], [-2.518, 5.036, 7.166], [-2.516, 7.553, 7.166], [0.002, 1.263, 7.909], [0.002, 3.778, 7.916], [0.0, 6.297, 7.914], [0.001, 8.814, 7.91], [2.519, 6.296, 8.095], [2.515, 3.778, 8.092], [-2.518, 6.294, 8.093], [-2.518, 3.779, 8.098], [-1.165, 1.257, 8.903], [1.167, 1.265, 8.901], [-1.165, 3.778, 8.903], [1.164, 3.779, 8.902], [-1.166, 8.81, 8.892], [-1.164, 6.297, 8.905], [1.165, 6.299, 8.906], [1.163, 8.813, 8.905], [-0.803, 2.517, 9.704], [0.81, 2.519, 9.707], [4.222, 5.031, 9.703], [-0.801, 5.035, 9.709], [0.811, 5.039, 9.71], [-4.232, 5.042, 9.704], [-0.816, 7.557, 9.712], [0.796, 7.557, 9.711], [1.251, 5.042, 10.715], [1.243, 2.52, 10.716], [-1.237, 2.52, 10.723], [-1.25, 5.042, 10.723], [3.778, 5.043, 10.708], [-1.258, 7.553, 10.717], [1.25, 7.552, 10.723], [-3.798, 5.038, 10.724], [-0.476, 4.805, 13.267], [0.547, 7.77, 13.266], [-1.461, 1.768, 13.277], [-3.508, 5.773, 13.277], [2.549, 3.768, 13.306], [-2.488, 3.772, 14.637], [0.528, 2.769, 14.646], [1.541, 5.791, 14.646], [-0.47, 9.81, 14.646], [-1.482, 6.787, 14.646], [0.533, 7.799, 16.317], [-3.497, 5.784, 16.315], [-1.482, 1.756, 16.316], [-0.476, 4.777, 16.317], [2.547, 3.77, 16.316], [1.54, 5.784, 17.83], [0.533, 2.763, 17.83], [4.561, 4.777, 17.83], [-1.482, 6.791, 17.83], [-2.489, 3.77, 17.83], [0.532, 7.801, 19.454], [-0.475, 4.778, 19.454], [-1.482, 1.757, 19.453], [2.546, 3.771, 19.454], [-3.496, 5.786, 19.454]]}, "structure_relaxed_in_r2scan": {"lattice_angstrom": [[5.035, 5.035, 0.0], [-5.035, 5.035, 0.0], [-1.217, 1.264, 37.6]], "species": ["W", "W", "W", "W", "W", "W", "W", "W", "W", "W", "W", "W", "W", "W", "W", "H", "H", "H", "H", "H", "H", "H", "H", "C", "C", "C", "C", "C", "C", "C", "C", "C", "C", "C", "C", "C", "C", "C", "C", "C", "C", "C", "C", "C", "C", "C", "C", "C", "C", "C", "C", "C", "C", "C", "C", "C", "C", "C", "C", "C", "C", "C", "C", "C", "C", "C", "C", "C", "C", "C", "C", "C", "C", "C", "C", "C", "C", "C", "C", "C", "C", "C", "C", "C", "C", "C", "C", "C", "C", "C", "C", "C", "C", "C", "C", "C", "C", "C", "C", "C", "C", "C", "C", "C", "C", "C", "C", "C", "C", "C", "C", "C", "C", "C", "C", "C", "C", "C", "C", "C", "C", "C", "C", "C", "C", "C", "C", "C", "C", "C", "C", "C", "C", "C", "C", "C", "C", "C", "C", "C", "C", "C", "C", "C", "C", "C", "C", "C", "C", "C", "C", "C", "C", "C", "C", "C", "C", "C", "C", "C", "C", "C", "C", "C", "C", "C", "C", "C", "C", "C", "C", "C", "C", "C", "C", "C", "C", "C", "C", "C", "C", "C", "C", "C", "C", "C", "C", "C", "C", "C", "C", "C", "C", "C", "C", "C", "C", "C", "C", "C", "C", "C", "C", "C", "C", "C", "C", "H", "H", "H", "H", "H", "H", "H", "H", "W", "W", "W", "W", "W", "W", "W", "W", "W", "W", "W", "W", "W", "W", "W", "W", "W", "W", "W", "W", "W", "W", "W", "W", "W"], "cartesian_positions_angstrom": [[-1.279, 2.514, -16.512], [-0.26, 5.539, -16.458], [0.724, 8.566, -16.457], [1.749, 1.493, -16.459], [2.738, 4.512, -16.457], [1.794, 6.57, -14.848], [-2.262, 4.477, -14.838], [4.73, 5.583, -14.84], [0.686, 3.494, -14.84], [-1.279, 7.534, -14.857], [-1.292, 2.52, -13.441], [0.52, 8.742, -13.386], [1.933, 1.321, -13.385], [-0.053, 5.724, -13.384], [2.58, 4.301, -13.383], [-0.004, 8.832, -10.735], [-2.507, 6.269, -10.734], [0.006, 1.227, -10.734], [2.52, 3.795, -10.732], [0.002, 6.281, -10.737], [-2.521, 3.811, -10.732], [0.013, 3.806, -10.73], [2.511, 6.268, -10.738], [0.004, 9.261, -9.718], [0.001, 0.808, -9.721], [-2.518, 5.839, -9.718], [0.006, 4.223, -9.716], [0.002, 5.84, -9.727], [2.522, 4.232, -9.719], [-2.516, 4.224, -9.716], [2.518, 5.847, -9.726], [-1.256, 6.2, -8.921], [3.778, 3.864, -8.915], [1.26, 6.201, -8.918], [-3.777, 6.204, -8.916], [-3.774, 3.862, -8.914], [1.265, 3.865, -8.912], [3.775, 6.201, -8.917], [-1.256, 3.864, -8.914], [1.269, 7.549, -8.107], [1.266, 2.515, -8.104], [-1.249, 7.548, -8.11], [-1.249, 2.514, -8.105], [-1.254, 5.034, -7.923], [3.784, 5.034, -7.923], [-3.773, 5.034, -7.924], [1.266, 5.035, -7.921], [0.01, 7.554, -7.179], [2.527, 7.553, -7.178], [0.008, 2.51, -7.175], [2.527, 2.518, -7.18], [0.005, 5.035, -7.071], [0.005, 0.004, -7.069], [2.527, 5.038, -7.07], [-2.513, 5.034, -7.07], [2.526, 6.31, -6.232], [0.006, 6.308, -6.234], [0.005, 8.8, -6.237], [0.003, 1.271, -6.229], [2.522, 3.762, -6.234], [0.006, 3.76, -6.237], [-2.511, 3.761, -6.233], [-2.513, 6.308, -6.233], [1.265, 6.304, -5.342], [-1.253, 8.799, -5.345], [-1.254, 6.305, -5.343], [1.262, 8.8, -5.346], [1.262, 3.759, -5.343], [-1.252, 3.757, -5.342], [-1.254, 1.272, -5.338], [1.262, 1.27, -5.342], [3.776, 5.033, -4.455], [-1.26, 5.032, -4.457], [1.26, 5.032, -4.455], [-3.775, 5.034, -4.455], [1.26, 7.553, -4.451], [-1.259, 7.553, -4.451], [1.258, 2.515, -4.447], [-1.258, 2.516, -4.444], [0.0, 0.0, -3.561], [0.0, 2.518, -3.561], [-2.518, 2.518, -3.561], [-2.518, 5.036, -3.561], [2.518, 2.518, -3.561], [2.518, 5.036, -3.561], [0.0, 5.036, -3.561], [0.0, 7.553, -3.561], [0.0, 1.259, -2.67], [0.0, 3.777, -2.67], [-2.518, 3.777, -2.67], [-2.518, 6.294, -2.67], [2.518, 3.777, -2.67], [2.518, 6.294, -2.67], [0.0, 6.294, -2.67], [0.0, 8.812, -2.67], [-3.777, 3.777, -1.78], [1.259, 1.259, -1.78], [-1.259, 1.259, -1.78], [-1.259, 3.777, -1.78], [-1.259, 6.294, -1.78], [3.777, 3.777, -1.78], [1.259, 3.777, -1.78], [1.259, 6.294, -1.78], [-3.777, 5.036, -0.89], [1.259, 2.518, -0.89], [-1.259, 2.518, -0.89], [-1.259, 5.036, -0.89], [-1.259, 7.553, -0.89], [3.777, 5.036, -0.89], [1.259, 5.036, -0.89], [1.259, 7.553, -0.89], [-2.518, 2.518, 0.0], [-2.518, 5.036, 0.0], [0.0, 0.0, 0.0], [0.0, 2.518, 0.0], [0.0, 5.036, 0.0], [0.0, 7.553, 0.0], [2.518, 2.518, 0.0], [2.518, 5.036, 0.0], [-2.518, 3.777, 0.89], [-2.518, 6.294, 0.89], [0.0, 1.259, 0.89], [0.0, 3.777, 0.89], [0.0, 6.294, 0.89], [0.0, 8.812, 0.89], [2.518, 3.777, 0.89], [2.518, 6.294, 0.89], [-1.259, 1.259, 1.78], [-1.259, 3.777, 1.78], [-3.777, 3.777, 1.78], [1.259, 1.259, 1.78], [1.259, 3.777, 1.78], [1.259, 6.294, 1.78], [-1.259, 6.294, 1.78], [3.777, 3.777, 1.78], [-1.259, 2.518, 2.67], [-1.259, 5.036, 2.67], [-3.777, 5.036, 2.67], [1.259, 2.518, 2.67], [1.259, 5.036, 2.67], [1.259, 7.553, 2.67], [-1.259, 7.553, 2.67], [3.777, 5.036, 2.67], [0.0, 0.0, 3.561], [0.0, 2.518, 3.561], [-2.518, 2.518, 3.561], [-2.518, 5.036, 3.561], [2.518, 2.518, 3.561], [2.518, 5.036, 3.561], [0.0, 5.036, 3.561], [0.0, 7.553, 3.561], [-2.518, 6.295, 4.442], [2.514, 3.777, 4.452], [-2.52, 3.775, 4.45], [2.514, 6.295, 4.449], [-0.003, 6.294, 4.454], [-0.002, 8.812, 4.455], [-0.002, 3.777, 4.454], [-0.0, 1.259, 4.45], [-1.276, 6.294, 5.335], [3.762, 3.775, 5.344], [-3.766, 3.779, 5.344], [-1.273, 3.776, 5.344], [1.268, 3.783, 5.345], [1.268, 6.296, 5.339], [-3.764, 6.298, 5.333], [3.764, 6.293, 5.336], [1.27, 7.552, 6.229], [-1.275, 7.548, 6.227], [1.273, 5.042, 6.23], [-3.763, 5.044, 6.224], [1.273, 2.519, 6.226], [-1.274, 5.039, 6.228], [3.759, 5.037, 6.229], [-1.274, 2.514, 6.228], [-0.004, 7.555, 7.065], [-0.0, 2.518, 7.064], [-0.001, 5.039, 7.066], [0.0, 0.003, 7.065], [2.515, 5.04, 7.172], [-2.519, 2.518, 7.171], [-2.521, 5.036, 7.172], [-2.519, 7.555, 7.172], [-0.005, 1.262, 7.92], [-0.001, 3.778, 7.918], [-0.0, 6.297, 7.919], [-0.002, 8.814, 7.917], [2.513, 6.297, 8.102], [2.516, 3.781, 8.096], [-2.521, 6.294, 8.102], [-2.524, 3.778, 8.1], [-1.174, 1.264, 8.914], [1.163, 1.259, 8.918], [-1.174, 3.781, 8.911], [1.168, 3.78, 8.909], [-1.172, 8.815, 8.907], [-1.168, 6.297, 8.914], [1.164, 6.294, 8.919], [1.163, 8.814, 8.914], [-0.811, 2.524, 9.715], [0.805, 2.521, 9.715], [4.226, 5.037, 9.711], [-0.801, 5.035, 9.715], [0.811, 5.033, 9.721], [-4.238, 5.035, 9.717], [-0.813, 7.56, 9.717], [0.801, 7.558, 9.723], [1.231, 5.037, 10.733], [1.222, 2.512, 10.73], [-1.228, 2.535, 10.739], [-1.236, 5.035, 10.731], [3.818, 5.047, 10.73], [-1.232, 7.552, 10.731], [1.235, 7.557, 10.74], [-3.809, 5.028, 10.737], [-0.674, 4.99, 13.341], [0.739, 7.611, 13.342], [-1.326, 1.966, 13.344], [-3.699, 5.586, 13.342], [2.539, 3.759, 13.398], [-2.493, 3.781, 14.813], [0.57, 2.791, 14.792], [1.56, 5.736, 14.799], [-0.534, 9.786, 14.796], [-1.519, 6.846, 14.803], [0.536, 7.791, 16.412], [-3.518, 5.78, 16.414], [-1.48, 1.769, 16.415], [-0.492, 4.793, 16.415], [2.536, 3.773, 16.469], [1.541, 5.787, 17.976], [0.524, 2.778, 17.976], [4.549, 4.772, 17.976], [-1.501, 6.798, 17.978], [-2.498, 3.776, 17.959], [0.527, 7.813, 19.577], [-0.484, 4.771, 19.579], [-1.5, 1.763, 19.58], [2.539, 3.772, 19.597], [-3.494, 5.788, 19.578]]}}, {"contact_face": "(110)", "contact_strains_percent": [5.5, -3.3], "area_angstrom2": 101.4, "formula": "C320H32W84", "electron_barrier_eV": 4.96, "hole_barrier_eV": 0.34, "interface_energy_J_per_m2": 3.6, "k_mesh": [4, 2, 1], "largest_force_eV_per_angstrom": 0.06, "relaxation_settled": true, "thickest_mixed_layer_angstrom": 0.0, "contact_atoms": 84, "contact_atoms_over_3.6_angstrom_from_the_semiconductors": 84, "structure_from_the_learned_potential": {"lattice_angstrom": [[-5.035, 5.035, 0.0], [-5.035, -15.106, 0.0], [1.285, 3.142, 36.315]], "species": ["W", "W", "W", "W", "W", "W", "W", "W", "W", "W", "W", "W", "W", "W", "H", "H", "H", "H", "H", "H", "H", "H", "C", "C", "C", "C", "C", "C", "C", "C", "C", "C", "C", "C", "C", "C", "C", "C", "C", "C", "C", "C", "C", "C", "C", "C", "C", "C", "C", "C", "C", "C", "C", "C", "C", "C", "C", "C", "C", "C", "C", "C", "C", "C", "C", "C", "C", "C", "C", "C", "C", "C", "C", "C", "C", "C", "C", "C", "C", "C", "C", "C", "C", "C", "C", "C", "C", "C", "C", "C", "C", "C", "C", "C", "C", "C", "C", "C", "C", "C", "C", "C", "C", "C", "C", "C", "C", "C", "C", "C", "C", "C", "C", "C", "C", "C", "C", "C", "C", "C", "C", "C", "C", "C", "C", "C", "C", "C", "C", "C", "C", "C", "C", "C", "C", "C", "C", "C", "C", "C", "C", "C", "C", "C", "C", "C", "C", "C", "C", "C", "C", "C", "C", "C", "C", "C", "C", "C", "C", "C", "C", "C", "C", "C", "C", "C", "C", "C", "C", "C", "C", "C", "C", "C", "C", "C", "C", "C", "C", "C", "C", "C", "H", "H", "H", "H", "H", "H", "H", "H", "W", "W", "W", "W", "W", "W", "W", "W", "W", "W", "W", "W", "W", "W", "W", "W", "W", "W", "W", "W", "W", "W", "W", "W", "W", "W", "W", "W", "W", "W", "W", "W", "W", "W", "W", "W", "W", "W", "W", "W", "W", "W", "H", "H", "H", "H", "H", "H", "H", "H", "C", "C", "C", "C", "C", "C", "C", "C", "C", "C", "C", "C", "C", "C", "C", "C", "C", "C", "C", "C", "C", "C", "C", "C", "C", "C", "C", "C", "C", "C", "C", "C", "C", "C", "C", "C", "C", "C", "C", "C", "C", "C", "C", "C", "C", "C", "C", "C", "C", "C", "C", "C", "C", "C", "C", "C", "C", "C", "C", "C", "C", "C", "C", "C", "C", "C", "C", "C", "C", "C", "C", "C", "C", "C", "C", "C", "C", "C", "C", "C", "C", "C", "C", "C", "C", "C", "C", "C", "C", "C", "C", "C", "C", "C", "C", "C", "C", "C", "C", "C", "C", "C", "C", "C", "C", "C", "C", "C", "C", "C", "C", "C", "C", "C", "C", "C", "C", "C", "C", "C", "C", "C", "C", "C", "C", "C", "C", "C", "C", "C", "C", "C", "C", "C", "C", "C", "C", "C", "C", "C", "C", "C", "C", "C", "C", "C", "C", "C", "C", "C", "C", "C", "C", "C", "C", "C", "C", "C", "C", "C", "H", "H", "H", "H", "H", "H", "H", "H", "W", "W", "W", "W", "W", "W", "W", "W", "W", "W", "W", "W", "W", "W", "W", "W", "W", "W", "W", "W", "W", "W", "W", "W", "W", "W", "W", "W"], "cartesian_positions_angstrom": [[-2.58, -6.423, -14.239], [-2.581, -3.546, -14.239], [-5.098, 3.287, -14.238], [-2.581, 2.209, -14.238], [-2.581, -0.668, -14.238], [-5.098, 0.41, -14.238], [-5.099, -2.467, -14.238], [-3.84, 1.31, -12.107], [-1.324, -2.645, -12.112], [-1.322, 0.23, -12.112], [-3.842, -4.445, -12.11], [-6.357, -0.488, -12.111], [-6.357, -3.366, -12.11], [-3.843, -1.567, -12.11], [-1.26, -2.537, -8.935], [-1.252, 0.027, -8.921], [-3.778, 0.023, -8.924], [-3.774, -2.53, -8.933], [-6.294, 0.015, -8.937], [-6.293, -2.529, -8.937], [-3.766, -5.019, -8.921], [-3.776, 2.506, -8.936], [-1.254, 0.457, -7.914], [-3.777, 0.461, -7.92], [-1.259, -2.968, -7.928], [-3.772, -4.579, -7.917], [-3.776, -2.972, -7.931], [-6.294, 0.454, -7.933], [-6.293, -2.964, -7.932], [-3.775, 2.068, -7.932], [-2.522, -2.615, -7.118], [-2.519, 0.098, -7.111], [-5.032, 2.419, -7.118], [0.007, 0.094, -7.107], [-5.031, -2.613, -7.119], [-5.038, 0.098, -7.118], [-5.031, -4.934, -7.109], [-2.512, -4.94, -7.115], [-5.035, 1.259, -6.125], [-2.519, -6.294, -6.303], [-2.517, 1.262, -6.124], [-5.035, -1.258, -6.307], [-2.515, -1.262, -6.304], [-5.036, -3.771, -6.122], [-5.032, 3.771, -6.302], [-2.515, -3.776, -6.126], [-1.26, 1.257, -5.283], [-3.776, -1.26, -5.384], [-3.776, 3.781, -5.377], [-6.293, 1.256, -5.285], [-1.256, -1.259, -5.381], [-6.293, -1.26, -5.385], [-3.777, 1.262, -5.281], [-3.774, -3.774, -5.283], [-6.294, -0.013, -4.448], [-3.777, 2.528, -4.442], [-3.777, -0.008, -4.445], [-6.294, -2.508, -4.448], [-1.259, -0.011, -4.446], [-3.777, -5.039, -4.442], [-3.776, -2.509, -4.443], [-1.259, -2.509, -4.449], [-2.518, -5.036, -3.561], [-2.518, -2.518, -3.561], [-2.518, 0.0, -3.561], [-5.036, -2.518, -3.561], [-5.036, 0.0, -3.561], [-5.036, 2.518, -3.561], [-2.518, -7.553, -3.561], [-5.036, -5.036, -3.561], [-2.518, -3.777, -2.67], [-2.518, -1.259, -2.67], [-2.518, 1.259, -2.67], [-5.036, -1.259, -2.67], [-5.036, 1.259, -2.67], [-5.036, 3.777, -2.67], [-2.518, -6.294, -2.67], [-5.036, -3.777, -2.67], [-6.294, -1.259, -1.78], [-6.294, 1.259, -1.78], [-1.259, -1.259, -1.78], [-3.777, -3.777, -1.78], [-3.777, -1.259, -1.78], [-3.777, 1.259, -1.78], [-6.294, -3.777, -1.78], [-1.259, 1.259, -1.78], [-6.294, 0.0, -0.89], [-1.259, -2.518, -0.89], [-1.259, 0.0, -0.89], [-3.777, -2.518, -0.89], [-3.777, 0.0, -0.89], [-3.777, 2.518, -0.89], [-6.294, -2.518, -0.89], [-3.777, -5.036, -0.89], [-5.036, -2.518, 0.0], [-5.036, 0.0, 0.0], [-5.036, 2.518, 0.0], [-2.518, -5.036, 0.0], [-2.518, -2.518, 0.0], [-2.518, 0.0, 0.0], [-5.036, -5.036, 0.0], [-2.518, -7.553, 0.0], [-5.036, -1.259, 0.89], [-5.036, 1.259, 0.89], [-5.036, 3.777, 0.89], [-2.518, -3.777, 0.89], [-2.518, -1.259, 0.89], [-2.518, 1.259, 0.89], [-5.036, -3.777, 0.89], [-2.518, -6.294, 0.89], [-3.777, -3.777, 1.78], [-3.777, -1.259, 1.78], [-3.777, 1.259, 1.78], [-6.294, -1.259, 1.78], [-6.294, 1.259, 1.78], [-1.259, -1.259, 1.78], [-1.259, 1.259, 1.78], [-6.294, -3.777, 1.78], [-3.777, -2.518, 2.67], [-3.777, 0.0, 2.67], [-3.777, 2.518, 2.67], [-6.294, 0.0, 2.67], [-1.259, -2.518, 2.67], [-1.259, 0.0, 2.67], [-3.777, -5.036, 2.67], [-6.294, -2.518, 2.67], [-2.518, -5.036, 3.561], [-2.518, -2.518, 3.561], [-2.518, 0.0, 3.561], [-5.036, -2.518, 3.561], [-5.036, 0.0, 3.561], [-5.036, 2.518, 3.561], [-2.518, -7.553, 3.561], [-5.036, -5.036, 3.561], [-5.038, -3.788, 4.449], [-2.524, -6.283, 4.45], [-5.04, -1.247, 4.45], [-2.52, 1.248, 4.447], [-2.518, -1.247, 4.451], [-2.524, -3.788, 4.452], [-5.036, 3.789, 4.448], [-5.039, 1.247, 4.45], [-3.778, 1.247, 5.331], [-6.3, -1.244, 5.333], [-3.782, -3.794, 5.337], [-1.262, 1.246, 5.332], [-3.779, -1.248, 5.332], [-3.778, 3.787, 5.332], [-1.258, -1.245, 5.335], [-1.262, -3.792, 5.334], [-3.781, 0.001, 6.274], [-6.299, -2.518, 6.171], [-3.783, -5.042, 6.28], [-1.261, -2.519, 6.173], [-3.782, -2.52, 6.174], [-3.778, 2.517, 6.172], [-1.26, 0.002, 6.276], [-6.3, -0.001, 6.279], [-5.038, -0.006, 7.203], [-2.521, 0.003, 7.2], [-2.524, -5.041, 7.206], [-7.555, -2.515, 7.029], [-2.52, -2.522, 7.027], [-5.044, -2.52, 7.028], [-5.036, 2.514, 7.026], [-5.042, -5.039, 7.207], [-5.039, -1.358, 8.017], [-5.041, 1.349, 8.013], [-2.518, 1.356, 8.013], [-5.042, -3.684, 8.016], [-5.04, 3.682, 8.008], [-2.522, -3.685, 8.015], [-2.518, -1.353, 8.008], [-2.522, -6.392, 8.021], [-3.774, -1.708, 8.826], [-3.782, -3.324, 8.823], [-3.781, 1.709, 8.819], [-3.78, 3.325, 8.821], [-6.299, 1.706, 8.827], [-1.261, -1.717, 8.815], [-6.297, -1.714, 8.825], [-1.261, 1.716, 8.826], [-3.773, -1.274, 9.829], [-3.782, -3.76, 9.826], [-3.78, 1.268, 9.82], [-3.779, 3.757, 9.826], [-6.298, 1.269, 9.83], [-1.262, -1.273, 9.816], [-6.297, -1.274, 9.827], [-1.26, 1.279, 9.829], [-3.802, -2.202, 13.241], [-1.286, -0.404, 13.241], [-3.801, 0.675, 13.243], [-3.803, 3.553, 13.245], [-1.285, -3.283, 13.244], [-6.321, -1.123, 13.246], [-3.803, -5.08, 13.24], [-2.546, -1.303, 15.371], [-5.063, -3.101, 15.372], [-2.546, 1.575, 15.371], [-2.547, -7.058, 15.373], [-2.546, -4.18, 15.371], [-5.064, 2.654, 15.373], [-5.063, -0.224, 15.373], [-6.327, -1.125, 17.606], [-3.809, -5.081, 17.607], [-1.291, -0.405, 17.607], [-1.291, -3.283, 17.607], [-3.809, 3.551, 17.607], [-3.809, 0.674, 17.607], [-3.809, -2.204, 17.607], [-2.552, -7.059, 19.84], [-2.552, 1.573, 19.84], [-2.552, -1.304, 19.84], [-2.552, -4.182, 19.84], [-5.069, 2.653, 19.84], [-5.069, -0.225, 19.84], [-5.07, -3.102, 19.84], [-5.098, -13.977, -14.239], [-5.098, -11.099, -14.239], [-7.616, -4.265, -14.239], [-5.098, -5.344, -14.238], [-5.099, -8.222, -14.239], [-7.616, -7.143, -14.238], [-7.616, -10.02, -14.238], [-6.358, -6.243, -12.11], [-3.839, -10.2, -12.113], [-3.843, -7.32, -12.114], [-6.361, -11.997, -12.11], [-8.876, -8.04, -12.111], [-8.874, -10.92, -12.11], [-6.359, -9.12, -12.11], [-3.772, -10.053, -8.92], [-3.775, -7.559, -8.935], [-6.285, -7.565, -8.941], [-6.292, -10.043, -8.925], [-8.809, -7.562, -8.927], [-8.809, -10.055, -8.919], [-6.296, -12.598, -8.933], [-6.296, -5.005, -8.922], [-3.774, -8.0, -7.931], [-6.286, -7.997, -7.936], [-3.774, -9.609, -7.918], [-6.299, -13.035, -7.929], [-6.296, -9.61, -7.92], [-8.807, -8.006, -7.925], [-8.809, -9.615, -7.917], [-6.293, -4.577, -7.916], [-5.034, -9.972, -7.115], [-5.03, -7.646, -7.117], [-7.554, -4.938, -7.108], [-2.517, -7.648, -7.117], [-7.552, -9.976, -7.11], [-7.547, -7.651, -7.119], [-7.557, -12.683, -7.115], [-5.034, -12.688, -7.12], [-7.553, -6.299, -6.303], [-5.037, -13.846, -6.122], [-5.03, -6.293, -6.303], [-7.544, -8.81, -6.124], [-5.034, -8.809, -6.126], [-7.554, -11.331, -6.301], [-7.552, -3.772, -6.123], [-5.037, -11.332, -6.31], [-3.774, -6.292, -5.376], [-6.289, -8.81, -5.282], [-6.295, -3.778, -5.284], [-8.815, -6.297, -5.385], [-3.777, -8.813, -5.28], [-8.807, -8.811, -5.286], [-6.292, -6.292, -5.386], [-6.292, -11.332, -5.383], [-8.812, -7.546, -4.444], [-6.294, -5.046, -4.447], [-6.295, -7.539, -4.448], [-8.812, -10.073, -4.441], [-3.777, -7.545, -4.442], [-6.294, -12.58, -4.447], [-6.294, -10.083, -4.449], [-3.777, -10.082, -4.444], [-5.035, -12.589, -3.561], [-5.035, -10.071, -3.561], [-5.035, -7.553, -3.561], [-7.553, -10.071, -3.561], [-7.553, -7.553, -3.561], [-7.553, -5.036, -3.561], [-5.035, -15.106, -3.561], [-7.553, -12.589, -3.561], [-5.035, -11.33, -2.67], [-5.035, -8.812, -2.67], [-5.035, -6.294, -2.67], [-7.553, -8.812, -2.67], [-7.553, -6.294, -2.67], [-7.553, -3.777, -2.67], [-5.035, -13.848, -2.67], [-7.553, -11.33, -2.67], [-8.812, -8.812, -1.78], [-8.812, -6.294, -1.78], [-3.777, -8.812, -1.78], [-6.294, -11.33, -1.78], [-6.294, -8.812, -1.78], [-6.294, -6.294, -1.78], [-8.812, -11.33, -1.78], [-3.777, -6.294, -1.78], [-8.812, -7.553, -0.89], [-3.777, -10.071, -0.89], [-3.777, -7.553, -0.89], [-6.294, -10.071, -0.89], [-6.294, -7.553, -0.89], [-6.294, -5.036, -0.89], [-8.812, -10.071, -0.89], [-6.294, -12.589, -0.89], [-7.553, -10.071, 0.0], [-7.553, -7.553, 0.0], [-7.553, -5.036, 0.0], [-5.035, -12.589, 0.0], [-5.035, -10.071, 0.0], [-5.035, -7.553, 0.0], [-7.553, -12.589, 0.0], [-5.035, -15.106, 0.0], [-7.553, -8.812, 0.89], [-7.553, -6.294, 0.89], [-7.553, -3.777, 0.89], [-5.035, -11.33, 0.89], [-5.035, -8.812, 0.89], [-5.035, -6.294, 0.89], [-7.553, -11.33, 0.89], [-5.035, -13.848, 0.89], [-6.294, -11.33, 1.78], [-6.294, -8.812, 1.78], [-6.294, -6.294, 1.78], [-8.812, -8.812, 1.78], [-8.812, -6.294, 1.78], [-3.777, -8.812, 1.78], [-3.777, -6.294, 1.78], [-8.812, -11.33, 1.78], [-6.294, -10.071, 2.67], [-6.294, -7.553, 2.67], [-6.294, -5.036, 2.67], [-8.812, -7.553, 2.67], [-3.777, -10.071, 2.67], [-3.777, -7.553, 2.67], [-6.294, -12.589, 2.67], [-8.812, -10.071, 2.67], [-5.035, -12.589, 3.561], [-5.035, -10.071, 3.561], [-5.035, -7.553, 3.561], [-7.553, -10.071, 3.561], [-7.553, -7.553, 3.561], [-7.553, -5.036, 3.561], [-5.035, -15.106, 3.561], [-7.553, -12.589, 3.561], [-7.558, -11.318, 4.447], [-5.035, -13.859, 4.45], [-7.555, -8.824, 4.451], [-5.039, -6.283, 4.448], [-5.035, -8.824, 4.448], [-5.037, -11.318, 4.451], [-7.555, -3.788, 4.448], [-7.555, -6.283, 4.449], [-6.296, -6.281, 5.334], [-8.813, -8.822, 5.337], [-6.3, -11.317, 5.332], [-3.782, -6.286, 5.333], [-6.294, -8.829, 5.333], [-6.297, -3.791, 5.333], [-3.778, -8.824, 5.332], [-3.777, -11.313, 5.334], [-6.298, -7.556, 6.172], [-8.812, -10.073, 6.275], [-6.298, -12.589, 6.175], [-3.782, -10.068, 6.28], [-6.297, -10.074, 6.277], [-6.299, -5.035, 6.276], [-3.777, -7.556, 6.175], [-8.816, -7.549, 6.175], [-7.556, -7.556, 7.029], [-5.038, -7.555, 7.025], [-5.039, -12.59, 7.031], [-10.071, -10.067, 7.202], [-5.04, -10.073, 7.207], [-7.556, -10.071, 7.205], [-7.557, -5.038, 7.204], [-7.558, -12.586, 7.027], [-7.554, -8.718, 8.02], [-7.561, -6.391, 8.015], [-5.043, -6.394, 8.015], [-7.552, -11.424, 8.016], [-7.558, -3.682, 8.013], [-5.042, -11.426, 8.019], [-5.035, -8.716, 8.015], [-5.038, -13.752, 8.021], [-6.293, -8.365, 8.828], [-6.298, -11.779, 8.834], [-6.302, -6.755, 8.82], [-6.3, -3.324, 8.824], [-8.818, -6.749, 8.826], [-3.778, -8.355, 8.828], [-8.813, -8.361, 8.831], [-3.784, -6.741, 8.831], [-6.294, -8.808, 9.828], [-6.295, -11.342, 9.836], [-6.303, -6.317, 9.823], [-6.298, -3.766, 9.825], [-8.819, -6.308, 9.828], [-3.778, -8.787, 9.832], [-8.814, -8.793, 9.836], [-3.783, -6.304, 9.834], [-6.319, -9.756, 13.241], [-3.803, -7.958, 13.242], [-6.32, -6.878, 13.243], [-6.32, -4.001, 13.245], [-3.804, -10.836, 13.243], [-8.838, -8.678, 13.246], [-6.32, -12.633, 13.24], [-5.064, -8.856, 15.371], [-7.581, -10.655, 15.372], [-5.064, -5.979, 15.371], [-5.064, -14.611, 15.372], [-5.064, -11.734, 15.371], [-7.582, -4.9, 15.373], [-7.581, -7.777, 15.373], [-8.844, -8.678, 17.607], [-6.327, -12.635, 17.607], [-3.809, -7.959, 17.607], [-3.809, -10.836, 17.606], [-6.327, -4.002, 17.607], [-6.327, -6.88, 17.607], [-6.327, -9.757, 17.607], [-5.069, -14.612, 19.84], [-5.07, -5.98, 19.84], [-5.07, -8.858, 19.84], [-5.069, -11.735, 19.84], [-7.587, -4.901, 19.84], [-7.587, -7.778, 19.84], [-7.587, -10.656, 19.84]]}, "structure_relaxed_in_r2scan": {"lattice_angstrom": [[-5.035, 5.035, 0.0], [-5.035, -15.106, 0.0], [1.283, 3.142, 36.329]], "species": ["W", "W", "W", "W", "W", "W", "W", "W", "W", "W", "W", "W", "W", "W", "H", "H", "H", "H", "H", "H", "H", "H", "C", "C", "C", "C", "C", "C", "C", "C", "C", "C", "C", "C", "C", "C", "C", "C", "C", "C", "C", "C", "C", "C", "C", "C", "C", "C", "C", "C", "C", "C", "C", "C", "C", "C", "C", "C", "C", "C", "C", "C", "C", "C", "C", "C", "C", "C", "C", "C", "C", "C", "C", "C", "C", "C", "C", "C", "C", "C", "C", "C", "C", "C", "C", "C", "C", "C", "C", "C", "C", "C", "C", "C", "C", "C", "C", "C", "C", "C", "C", "C", "C", "C", "C", "C", "C", "C", "C", "C", "C", "C", "C", "C", "C", "C", "C", "C", "C", "C", "C", "C", "C", "C", "C", "C", "C", "C", "C", "C", "C", "C", "C", "C", "C", "C", "C", "C", "C", "C", "C", "C", "C", "C", "C", "C", "C", "C", "C", "C", "C", "C", "C", "C", "C", "C", "C", "C", "C", "C", "C", "C", "C", "C", "C", "C", "C", "C", "C", "C", "C", "C", "C", "C", "C", "C", "C", "C", "C", "C", "C", "C", "H", "H", "H", "H", "H", "H", "H", "H", "W", "W", "W", "W", "W", "W", "W", "W", "W", "W", "W", "W", "W", "W", "W", "W", "W", "W", "W", "W", "W", "W", "W", "W", "W", "W", "W", "W", "W", "W", "W", "W", "W", "W", "W", "W", "W", "W", "W", "W", "W", "W", "H", "H", "H", "H", "H", "H", "H", "H", "C", "C", "C", "C", "C", "C", "C", "C", "C", "C", "C", "C", "C", "C", "C", "C", "C", "C", "C", "C", "C", "C", "C", "C", "C", "C", "C", "C", "C", "C", "C", "C", "C", "C", "C", "C", "C", "C", "C", "C", "C", "C", "C", "C", "C", "C", "C", "C", "C", "C", "C", "C", "C", "C", "C", "C", "C", "C", "C", "C", "C", "C", "C", "C", "C", "C", "C", "C", "C", "C", "C", "C", "C", "C", "C", "C", "C", "C", "C", "C", "C", "C", "C", "C", "C", "C", "C", "C", "C", "C", "C", "C", "C", "C", "C", "C", "C", "C", "C", "C", "C", "C", "C", "C", "C", "C", "C", "C", "C", "C", "C", "C", "C", "C", "C", "C", "C", "C", "C", "C", "C", "C", "C", "C", "C", "C", "C", "C", "C", "C", "C", "C", "C", "C", "C", "C", "C", "C", "C", "C", "C", "C", "C", "C", "C", "C", "C", "C", "C", "C", "C", "C", "C", "C", "C", "C", "C", "C", "C", "C", "H", "H", "H", "H", "H", "H", "H", "H", "W", "W", "W", "W", "W", "W", "W", "W", "W", "W", "W", "W", "W", "W", "W", "W", "W", "W", "W", "W", "W", "W", "W", "W", "W", "W", "W", "W"], "cartesian_positions_angstrom": [[-2.57, -6.424, -14.297], [-2.57, -3.547, -14.297], [-5.088, 3.287, -14.297], [-2.571, 2.208, -14.297], [-2.57, -0.669, -14.297], [-5.088, 0.41, -14.297], [-5.088, -2.468, -14.297], [-3.829, 1.309, -12.161], [-1.313, -2.646, -12.158], [-1.311, 0.228, -12.158], [-3.828, -4.448, -12.159], [-6.346, -0.489, -12.159], [-6.348, -3.366, -12.16], [-3.83, -1.569, -12.161], [-1.258, -2.539, -8.953], [-1.259, 0.022, -8.952], [-3.776, 0.022, -8.952], [-3.776, -2.542, -8.952], [-6.294, 0.024, -8.952], [-6.295, -2.539, -8.951], [-3.776, -5.014, -8.952], [-3.776, 2.494, -8.951], [-1.259, 0.45, -7.943], [-3.776, 0.447, -7.943], [-1.259, -2.967, -7.944], [-3.776, -4.586, -7.944], [-3.776, -2.965, -7.942], [-6.294, 0.448, -7.942], [-6.295, -2.966, -7.942], [-3.776, 2.069, -7.942], [-2.517, -2.608, -7.134], [-2.517, 0.09, -7.134], [-5.035, 2.428, -7.134], [-0.0, 0.09, -7.134], [-5.035, -2.608, -7.133], [-5.035, 0.09, -7.134], [-5.035, -4.945, -7.133], [-2.518, -4.946, -7.134], [-5.036, 1.259, -6.143], [-2.518, -6.294, -6.323], [-2.518, 1.259, -6.143], [-5.035, -1.259, -6.324], [-2.518, -1.259, -6.324], [-5.036, -3.777, -6.143], [-5.035, 3.777, -6.324], [-2.517, -3.777, -6.143], [-1.259, 1.259, -5.293], [-3.777, -1.259, -5.394], [-3.777, 3.777, -5.394], [-6.294, 1.259, -5.292], [-1.258, -1.259, -5.395], [-6.294, -1.259, -5.395], [-3.777, 1.259, -5.293], [-3.776, -3.776, -5.293], [-6.294, -0.009, -4.451], [-3.777, 2.527, -4.452], [-3.777, -0.009, -4.451], [-6.294, -2.508, -4.451], [-1.259, -0.009, -4.452], [-3.776, -5.044, -4.452], [-3.776, -2.508, -4.451], [-1.259, -2.508, -4.451], [-2.518, -5.036, -3.561], [-2.518, -2.518, -3.561], [-2.518, 0.0, -3.561], [-5.036, -2.518, -3.561], [-5.036, 0.0, -3.561], [-5.036, 2.518, -3.561], [-2.518, -7.553, -3.561], [-5.036, -5.036, -3.561], [-2.518, -3.777, -2.67], [-2.518, -1.259, -2.67], [-2.518, 1.259, -2.67], [-5.036, -1.259, -2.67], [-5.036, 1.259, -2.67], [-5.036, 3.777, -2.67], [-2.518, -6.294, -2.67], [-5.036, -3.777, -2.67], [-6.294, -1.259, -1.78], [-6.294, 1.259, -1.78], [-1.259, -1.259, -1.78], [-3.777, -3.777, -1.78], [-3.777, -1.259, -1.78], [-3.777, 1.259, -1.78], [-6.294, -3.777, -1.78], [-1.259, 1.259, -1.78], [-6.294, 0.0, -0.89], [-1.259, -2.518, -0.89], [-1.259, 0.0, -0.89], [-3.777, -2.518, -0.89], [-3.777, 0.0, -0.89], [-3.777, 2.518, -0.89], [-6.294, -2.518, -0.89], [-3.777, -5.036, -0.89], [-5.036, -2.518, 0.0], [-5.036, 0.0, 0.0], [-5.036, 2.518, 0.0], [-2.518, -5.036, 0.0], [-2.518, -2.518, 0.0], [-2.518, 0.0, 0.0], [-5.036, -5.036, 0.0], [-2.518, -7.553, 0.0], [-5.036, -1.259, 0.89], [-5.036, 1.259, 0.89], [-5.036, 3.777, 0.89], [-2.518, -3.777, 0.89], [-2.518, -1.259, 0.89], [-2.518, 1.259, 0.89], [-5.036, -3.777, 0.89], [-2.518, -6.294, 0.89], [-3.777, -3.777, 1.78], [-3.777, -1.259, 1.78], [-3.777, 1.259, 1.78], [-6.294, -1.259, 1.78], [-6.294, 1.259, 1.78], [-1.259, -1.259, 1.78], [-1.259, 1.259, 1.78], [-6.294, -3.777, 1.78], [-3.777, -2.518, 2.67], [-3.777, 0.0, 2.67], [-3.777, 2.518, 2.67], [-6.294, 0.0, 2.67], [-1.259, -2.518, 2.67], [-1.259, 0.0, 2.67], [-3.777, -5.036, 2.67], [-6.294, -2.518, 2.67], [-2.518, -5.036, 3.561], [-2.518, -2.518, 3.561], [-2.518, 0.0, 3.561], [-5.036, -2.518, 3.561], [-5.036, 0.0, 3.561], [-5.036, 2.518, 3.561], [-2.518, -7.553, 3.561], [-5.036, -5.036, 3.561], [-5.036, -3.79, 4.451], [-2.518, -6.28, 4.451], [-5.035, -1.245, 4.451], [-2.518, 1.245, 4.451], [-2.517, -1.245, 4.451], [-2.518, -3.79, 4.451], [-5.036, 3.79, 4.451], [-5.036, 1.245, 4.451], [-3.777, 1.245, 5.342], [-6.294, -1.245, 5.341], [-3.777, -3.791, 5.342], [-1.258, 1.245, 5.342], [-3.776, -1.245, 5.342], [-3.777, 3.79, 5.342], [-1.259, -1.245, 5.342], [-1.259, -3.791, 5.342], [-3.776, -0.0, 6.288], [-6.294, -2.517, 6.179], [-3.777, -5.036, 6.288], [-1.259, -2.518, 6.179], [-3.776, -2.518, 6.179], [-3.777, 2.517, 6.18], [-1.258, 0.0, 6.288], [-6.294, -0.0, 6.288], [-5.035, -0.0, 7.215], [-2.517, -0.0, 7.216], [-2.518, -5.035, 7.215], [-7.552, -2.518, 7.032], [-2.518, -2.518, 7.031], [-5.035, -2.518, 7.031], [-5.036, 2.518, 7.032], [-5.036, -5.035, 7.216], [-5.034, -1.349, 8.024], [-5.035, 1.349, 8.023], [-2.517, 1.349, 8.023], [-5.035, -3.686, 8.023], [-5.035, 3.686, 8.024], [-2.518, -3.686, 8.023], [-2.517, -1.349, 8.023], [-2.517, -6.384, 8.023], [-3.776, -1.707, 8.833], [-3.777, -3.328, 8.832], [-3.776, 1.708, 8.832], [-3.777, 3.328, 8.835], [-6.294, 1.708, 8.832], [-1.258, -1.707, 8.834], [-6.294, -1.708, 8.832], [-1.258, 1.707, 8.833], [-3.776, -1.28, 9.841], [-3.777, -3.753, 9.841], [-3.776, 1.284, 9.841], [-3.777, 3.756, 9.843], [-6.294, 1.281, 9.84], [-1.258, -1.282, 9.843], [-6.294, -1.282, 9.841], [-1.258, 1.281, 9.841], [-3.804, -2.201, 13.184], [-1.286, -0.404, 13.184], [-3.804, 0.676, 13.184], [-3.805, 3.554, 13.183], [-1.286, -3.282, 13.184], [-6.322, -1.123, 13.184], [-3.804, -5.08, 13.185], [-2.546, -1.304, 15.322], [-5.063, -3.102, 15.322], [-2.546, 1.574, 15.322], [-2.546, -7.058, 15.322], [-2.546, -4.181, 15.322], [-5.064, 2.653, 15.322], [-5.064, -0.224, 15.322], [-6.323, -1.124, 17.565], [-3.805, -5.08, 17.565], [-1.287, -0.404, 17.565], [-1.287, -3.282, 17.565], [-3.805, 3.552, 17.565], [-3.805, 0.675, 17.565], [-3.805, -2.203, 17.565], [-2.546, -7.058, 19.79], [-2.546, 1.574, 19.79], [-2.546, -1.304, 19.79], [-2.546, -4.181, 19.79], [-5.064, 2.653, 19.79], [-5.064, -0.225, 19.79], [-5.064, -3.102, 19.79], [-5.088, -13.977, -14.297], [-5.088, -11.1, -14.297], [-7.606, -4.266, -14.297], [-5.088, -5.345, -14.297], [-5.088, -8.223, -14.297], [-7.606, -7.143, -14.297], [-7.606, -10.02, -14.297], [-6.347, -6.244, -12.161], [-3.828, -10.201, -12.159], [-3.83, -7.323, -12.159], [-6.348, -11.999, -12.16], [-8.866, -8.041, -12.159], [-8.865, -10.92, -12.16], [-6.347, -9.123, -12.16], [-3.776, -10.048, -8.953], [-3.776, -7.577, -8.953], [-6.294, -7.576, -8.952], [-6.294, -10.049, -8.952], [-8.812, -7.574, -8.953], [-8.812, -10.046, -8.952], [-6.294, -12.612, -8.952], [-6.294, -5.012, -8.951], [-3.776, -8.002, -7.943], [-6.294, -8.001, -7.943], [-3.776, -9.623, -7.943], [-6.294, -13.036, -7.942], [-6.294, -9.622, -7.944], [-8.812, -8.001, -7.944], [-8.812, -9.623, -7.942], [-6.294, -4.587, -7.942], [-5.036, -9.98, -7.134], [-5.035, -7.644, -7.134], [-7.553, -4.945, -7.133], [-2.518, -7.642, -7.134], [-7.552, -9.981, -7.134], [-7.553, -7.644, -7.134], [-7.553, -12.678, -7.133], [-5.035, -12.679, -7.134], [-7.554, -6.294, -6.324], [-5.035, -13.847, -6.143], [-5.035, -6.295, -6.324], [-7.552, -8.812, -6.143], [-5.035, -8.812, -6.143], [-7.554, -11.329, -6.323], [-7.553, -3.776, -6.143], [-5.035, -11.329, -6.325], [-3.777, -6.294, -5.394], [-6.294, -8.812, -5.292], [-6.294, -3.777, -5.292], [-8.812, -6.294, -5.395], [-3.776, -8.812, -5.293], [-8.811, -8.811, -5.294], [-6.294, -6.294, -5.396], [-6.294, -11.33, -5.395], [-8.812, -7.543, -4.451], [-6.294, -5.045, -4.451], [-6.294, -7.544, -4.452], [-8.812, -10.078, -4.452], [-3.776, -7.544, -4.452], [-6.294, -12.58, -4.451], [-6.294, -10.081, -4.451], [-3.777, -10.081, -4.451], [-5.035, -12.589, -3.561], [-5.035, -10.071, -3.561], [-5.035, -7.553, -3.561], [-7.553, -10.071, -3.561], [-7.553, -7.553, -3.561], [-7.553, -5.036, -3.561], [-5.035, -15.106, -3.561], [-7.553, -12.589, -3.561], [-5.035, -11.33, -2.67], [-5.035, -8.812, -2.67], [-5.035, -6.294, -2.67], [-7.553, -8.812, -2.67], [-7.553, -6.294, -2.67], [-7.553, -3.777, -2.67], [-5.035, -13.848, -2.67], [-7.553, -11.33, -2.67], [-8.812, -8.812, -1.78], [-8.812, -6.294, -1.78], [-3.777, -8.812, -1.78], [-6.294, -11.33, -1.78], [-6.294, -8.812, -1.78], [-6.294, -6.294, -1.78], [-8.812, -11.33, -1.78], [-3.777, -6.294, -1.78], [-8.812, -7.553, -0.89], [-3.777, -10.071, -0.89], [-3.777, -7.553, -0.89], [-6.294, -10.071, -0.89], [-6.294, -7.553, -0.89], [-6.294, -5.036, -0.89], [-8.812, -10.071, -0.89], [-6.294, -12.589, -0.89], [-7.553, -10.071, 0.0], [-7.553, -7.553, 0.0], [-7.553, -5.036, 0.0], [-5.035, -12.589, 0.0], [-5.035, -10.071, 0.0], [-5.035, -7.553, 0.0], [-7.553, -12.589, 0.0], [-5.035, -15.106, 0.0], [-7.553, -8.812, 0.89], [-7.553, -6.294, 0.89], [-7.553, -3.777, 0.89], [-5.035, -11.33, 0.89], [-5.035, -8.812, 0.89], [-5.035, -6.294, 0.89], [-7.553, -11.33, 0.89], [-5.035, -13.848, 0.89], [-6.294, -11.33, 1.78], [-6.294, -8.812, 1.78], [-6.294, -6.294, 1.78], [-8.812, -8.812, 1.78], [-8.812, -6.294, 1.78], [-3.777, -8.812, 1.78], [-3.777, -6.294, 1.78], [-8.812, -11.33, 1.78], [-6.294, -10.071, 2.67], [-6.294, -7.553, 2.67], [-6.294, -5.036, 2.67], [-8.812, -7.553, 2.67], [-3.777, -10.071, 2.67], [-3.777, -7.553, 2.67], [-6.294, -12.589, 2.67], [-8.812, -10.071, 2.67], [-5.035, -12.589, 3.561], [-5.035, -10.071, 3.561], [-5.035, -7.553, 3.561], [-7.553, -10.071, 3.561], [-7.553, -7.553, 3.561], [-7.553, -5.036, 3.561], [-5.035, -15.106, 3.561], [-7.553, -12.589, 3.561], [-7.553, -11.316, 4.451], [-5.035, -13.861, 4.451], [-7.553, -8.826, 4.451], [-5.036, -6.28, 4.451], [-5.035, -8.826, 4.451], [-5.036, -11.316, 4.451], [-7.553, -3.79, 4.451], [-7.554, -6.28, 4.451], [-6.295, -6.281, 5.342], [-8.812, -8.826, 5.342], [-6.294, -11.316, 5.342], [-3.777, -6.281, 5.342], [-6.294, -8.826, 5.342], [-6.295, -3.79, 5.342], [-3.776, -8.826, 5.343], [-3.777, -11.317, 5.342], [-6.295, -7.554, 6.18], [-8.812, -10.071, 6.288], [-6.294, -12.589, 6.18], [-3.777, -10.072, 6.288], [-6.294, -10.071, 6.288], [-6.295, -5.036, 6.288], [-3.776, -7.553, 6.18], [-8.812, -7.554, 6.18], [-7.553, -7.554, 7.032], [-5.035, -7.554, 7.03], [-5.035, -12.589, 7.032], [-10.07, -10.071, 7.216], [-5.036, -10.072, 7.216], [-7.554, -10.072, 7.215], [-7.554, -5.035, 7.216], [-7.553, -12.588, 7.031], [-7.553, -8.723, 8.024], [-7.554, -6.385, 8.023], [-5.036, -6.385, 8.022], [-7.554, -11.42, 8.024], [-7.553, -3.686, 8.024], [-5.036, -11.42, 8.024], [-5.035, -8.722, 8.023], [-5.035, -13.758, 8.024], [-6.294, -8.365, 8.833], [-6.295, -11.778, 8.834], [-6.295, -6.744, 8.832], [-6.294, -3.328, 8.833], [-8.812, -6.744, 8.833], [-3.776, -8.364, 8.833], [-8.812, -8.364, 8.834], [-3.777, -6.743, 8.83], [-6.294, -8.789, 9.842], [-6.295, -11.352, 9.842], [-6.295, -6.317, 9.84], [-6.294, -3.753, 9.842], [-8.812, -6.319, 9.842], [-3.776, -8.792, 9.841], [-8.811, -8.791, 9.842], [-3.776, -6.319, 9.839], [-6.322, -9.755, 13.185], [-3.804, -7.958, 13.184], [-6.323, -6.877, 13.184], [-6.321, -4.001, 13.184], [-3.804, -10.835, 13.184], [-8.839, -8.677, 13.183], [-6.322, -12.633, 13.185], [-5.063, -8.856, 15.322], [-7.581, -10.655, 15.322], [-5.064, -5.979, 15.322], [-5.063, -14.612, 15.322], [-5.064, -11.734, 15.322], [-7.581, -4.9, 15.322], [-7.581, -7.778, 15.322], [-8.84, -8.677, 17.565], [-6.322, -12.633, 17.565], [-3.805, -7.958, 17.565], [-3.805, -10.835, 17.565], [-6.323, -4.001, 17.565], [-6.323, -6.878, 17.565], [-6.323, -9.756, 17.565], [-5.064, -14.612, 19.79], [-5.064, -5.979, 19.79], [-5.064, -8.857, 19.79], [-5.064, -11.734, 19.79], [-7.582, -4.9, 19.79], [-7.582, -7.778, 19.79], [-7.582, -10.655, 19.79]]}}], "notes_on_the_results": {"notes": ["at hole barriers under 0.59 eV the Fermi level is inside r²SCAN's own valence band, whose holes may hold the barrier up"]}, "run_times": ["structure search with the learned potential PET-MAD, 2 runs (218 to 240 atoms): 1,398 to 2,093 s each on 16 vCPUs (AMD EPYC, Intel Xeon).", "r²SCAN relaxation in our DFT code, 2 runs (218 to 240 atoms): 361 to 437 s each on 16 vCPUs (Intel Xeon).", "r²SCAN single point in our DFT code (240 atoms): 839 s on 16 vCPUs (Intel Xeon).", "relaxation with the learned potential PET-MAD (436 atoms): 134 s on 60 vCPUs (Intel Xeon).", "r²SCAN relaxation in our DFT code (436 atoms): 830 s on 60 vCPUs (Intel Xeon).", "r²SCAN single point in our DFT code (436 atoms): 390 s on 60 vCPUs (Intel Xeon)."]}